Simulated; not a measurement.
{"property": "capture of carriers at a defect's level", "host": "β-Ga₂O₃", "formula": "Ga2O3", "space_group": "C2/m", "defect": "C on a site of O next to N on a site of O", "symbol": "C_O–N_O", "level": "(+1/0)", "lies_on": "site 1 of O's 3 kinds (3 Ga at a mean 1.91 Å in the crystal) and site 1 of O's 3 kinds (3 Ga at a mean 1.91 Å in the crystal)", "method": "Every value is calculated by DFT, and not measured, in our plane-wave PAW DFT code. Each is under its method's name: the screened hybrid HSE06; DD-r²SCAN, which is r²SCAN with a share of 1/ε∞ = 0.265 of unscreened exact exchange; the middle-range hybrid HISS; or plain r²SCAN, whose gap is too narrow. The cell has 170 sites, on r²SCAN's lattice, with one mean-value k-point and smooth cutoffs centred on 510 eV (HSE06 and HISS) and 540 eV (DD-r²SCAN and r²SCAN). Each charge's start came from a search of many sites, shapes and spins in r²SCAN and HSE06, on an earlier build. HSE06 relaxed those starts. To find two states that a downhill path joins, one charge's structure is then given the other charge and relaxed. Each method relaxed both states at those spins, and followed each along the line through the minima, with closed shells kept unpolarised. Lower electronic states were searched for at both minima's structures, and not at the other points. The points take a looser SCF tolerance than the default, which moved a test's energy by under 0.2 meV. Where the carrier leaves its orbital on the defect, the difference of the two curves is extended as a straight line. Levels have Kumagai and Oba's correction (Phys. Rev. B 89, 195205), and count from that method's own band edges. The ions beyond the cell are added, as a second vibration that a point charge displaces, to the relaxation energies, Huang–Rhys factors, light, barriers and cross-sections. Cross-sections follow Alkauskas, Yan and Van de Walle (Phys. Rev. B 90, 075202), on each method's anharmonic curves. All take HSE06's electron–phonon coupling with the bands within 26 meV of the edge, uncorrected for the cell's charge, and a point charge's Sommerfeld factor at HSE06's harmonic mean mass. That analysis is by our own code. There is no spin–orbit coupling, dispersion term, vibrational entropy or narrowing of the gap by vibrations.", "lab_check": {"result": "This kind missed most of the marks that were set before it was compared with measurements. Only its levels passed. The figures are HSE06's, mostly for Si, Ge and GaN, and no gate oxide or silicon nitride was checked.", "levels": "Passed in HSE06 and DD-r²SCAN, and missed in the other two. 55 of 57 were found, and missed by 0.13 eV on average (10% of the gap), and by up to 0.67. DD-r²SCAN's missed by 0.13, HISS's by 0.18 and r²SCAN's by 0.28. Differences within a host missed by 0.14 eV, which is 90% of their mean size, though those over 0.2 eV had the right sign in 93% of pairs. The only three in oxides (Ga₂O₃ and ZnO) were all about 0.4 eV too shallow (34 to 71% of their depth). HSE06's gaps of GaN and AlN are 8% too narrow, and the other hybrids' 5 to 16% too wide. Oxides' gaps may be further off.", "relaxation_energies": "Missed. 20 were too large by 0.17 eV on average (53% of the measured mean), as an offset and not a factor, and the other hybrids' were larger still. In GaN about 0.07 eV of that comes from how the measured ones are defined. Changes within a host were good to 28%, and those over 0.1 eV had the right sign in 96% of pairs. Ten phonon energies were 37% too low, largely as they leave out the ions beyond the cell.", "light": "Missed. All 16 energies were too low, by 0.45 eV on average (17%; DD-r²SCAN's missed by 12% and HISS's by 11%) and by up to 1.3 in ZnO, though changes over 0.2 eV within a host all had the right sign. Ten widths in GaN were within 11% on average, but their order was unreliable.", "cross_sections": "Missed badly. 30 of 44 got a value. The 16 that release under three times their relaxation energy were off by a median factor of 10, and by up to 10⁵. The other 14 were off by a median factor of about 6,000, and by up to 10¹⁰ or more, nearly all too low, as were all 7 at attractive centres.", "barriers": "Missed. The cross-sections' own had a value for only 11, which missed by 0.02 eV on average, or as much as their size. Of the 16 classical barriers on the curves, 8 were under 0.1 eV, and the rest were 0.12 to 2.3 eV. So a high barrier or a small cross-section here doesn't show that the real capture is slow."}, "known_error": "A random sample, of 69 levels of 25 defects, was repeated in HSE06 in a cell about twice as large, at one k-point. In gaps over 2 eV the levels moved by 0.3% of the gap on average, the relaxation energies by 1.5% of their mean and the barriers by 5% of theirs. In narrower gaps those were 1.3%, 7% and 27%, the last mostly in a few cases. Cross-sections typically moved under twofold, but at worst by over 10⁵ (in Ge). By the later, fuller set of those repeats, about one in nine distances between the minima, and one in seven Huang–Rhys factors, moved by 10% or more. Searching 26 crossings in all coordinates changed their barriers by about 20% of their mean, and lowered 5 by over 0.1 eV. In a small cell, VASP's HSE06 repeated 172 sums of the two relaxation energies to 0.3% of their mean in the wider gaps, and to 0.5% in the narrower. In one more it ended in another electronic state, and was 55% higher. A barrier that rests on an extended curve is rough. Searching 61 defects again, with three times the random moves, found a lower state at 7 of their 183 stable charges (4%).", "definitions": "Q is the mass-weighted distance along the straight line from the higher charge's minimum (x = 0) to the lower's (x = 1). A charge's relaxation energy is its energy at the other's structure above its own minimum. Its phonon energy is from the cell's curvature along Q about that minimum, and its Huang–Rhys factor counts the phonons in its relaxation. A barrier on the curves is the least classical energy at which the two states meet, with the carrier at its band's edge. Tunnelling or a crossing off the line can make a real activation energy far lower, and a repulsive centre's field adds to it. Marcus's is (released − λ)²/4λ, for the mean relaxation energy λ, where the two are within twofold. A capture is inverted if it releases more than the final charge's relaxation energy. Light's energies are vertical ones, between the level and that band's edge. They're given where they lie in the gap and both charges keep the carrier on the defect, and don't show that it glows. A width is at half height, for a Gaussian. It takes one vibration along the line for all those in the cell, and so is narrower than they would give wherever soft and stiff ones both take part. A cross-section is for direct capture by many phonons alone, into one final structure, and is the coefficient over √(3kT/m), with the density-of-states mass. It leaves out capture through excited or hydrogen-like states, other vibrations, Auger capture and light, so a real one can be far larger. The carrier is taken to be in its band, though many oxides trap holes by themselves. A host's atom between the sites, with an empty site beside it, has sometimes just swung aside by about 1 Å, with its bonds whole. A small v is a vacancy.", "notes_with_values_in_HSE06_unless_they_name_another_method": ["In this host HSE06 traps a hole with no defect, about 0.24 eV from its band's edge. So a defect binds one only by as much as its level is deeper than that.", "Some of these results are doubtful; see the notes after them."], "band_gap_eV": {"HSE06": 4.21, "DD-r²SCAN": 5.54, "HISS": 5.39, "r²SCAN": 3.02}, "level_above_valence_band_eV": {"HSE06": 4.06, "DD-r²SCAN": 4.79, "HISS": 4.81, "r²SCAN": 3.1}, "distance_between_the_minima_u½Å": {"HSE06": 3.67, "DD-r²SCAN": 3.03, "HISS": 2.94, "r²SCAN": 3.43}, "longest_move_of_an_atom_Å": {"HSE06": 0.32, "DD-r²SCAN": 0.25, "HISS": 0.24, "r²SCAN": 0.3}, "part_of_each_relaxation_energy_from_ions_beyond_the_cell_eV": 0.3, "states": [{"charge": 1, "net_spin_μB": 0, "structure_in_HSE06": "One C lies 0.99 Å from a 3-fold site of O, with 1 N at 1.29 Å and 2 Ga at 1.96 to 2.06 Å. One N lies 0.93 Å from a 3-fold site of O, with 1 C at 1.29 Å and 2 Ga at 1.92 to 2.08 Å. Those two atoms are 1.29 Å apart.", "relaxation_energy_eV": {"HSE06": 1.42, "DD-r²SCAN": 1.38, "HISS": 1.39, "r²SCAN": 1.28}, "phonon_energy_meV": {"HSE06": 28, "DD-r²SCAN": 33, "HISS": 34, "r²SCAN": 28}, "Huang_Rhys_factor": {"HSE06": 44.0, "DD-r²SCAN": 37.0, "HISS": 36.0, "r²SCAN": 39.0}}, {"charge": 0, "net_spin_μB": 1, "structure_in_HSE06": "One C lies 0.73 Å from a 3-fold site of O, with 1 N at 1.40 Å and 2 Ga at 1.92 to 2.02 Å. A 3-fold site of O is empty, 2.38 Å from the C and 1.06 Å from the N. Those two atoms are 1.40 Å apart.", "relaxation_is_a_rough_one_from_an_extended_curve_in": "HSE06, DD-r²SCAN, HISS and r²SCAN", "relaxation_energy_eV": {"HSE06": 0.99, "DD-r²SCAN": 1.14, "HISS": 1.17, "r²SCAN": 0.98}, "phonon_energy_meV": {"HSE06": 22, "DD-r²SCAN": 27, "HISS": 29, "r²SCAN": 22}, "Huang_Rhys_factor": {"HSE06": 35.0, "DD-r²SCAN": 34.0, "HISS": 34.0, "r²SCAN": 34.0}}], "electron_capture": {"reaction": "C_O–N_O(+1) + e⁻ → C_O–N_O(0)", "centre": "attractive", "energy_released_eV": {"HSE06": 0.15, "DD-r²SCAN": 0.75, "HISS": 0.58, "r²SCAN": -0.08}, "barrier_rests_on_an_extended_curve_in": "DD-r²SCAN, HISS and r²SCAN", "barrier_on_the_curves_eV": {"DD-r²SCAN": 0.04, "HISS": 0.08}, "Marcus's_barrier_eV": {"HSE06": 0.23, "DD-r²SCAN": 0.05, "HISS": 0.1, "r²SCAN": 0.32}, "absorbed_light_that_frees_the_carrier_eV": {"HSE06": 1.57, "DD-r²SCAN": 2.13, "HISS": 1.97, "r²SCAN": 1.2}, "doubts_on_the_cross_section": "An attractive centre often captures much faster through its hydrogen-like states.", "direct_multiphonon_cross_section_at_300_K_cm²": {"HSE06": 7.1e-17, "DD-r²SCAN": 8.8e-14, "HISS": 1.5e-14, "r²SCAN": 1.5e-18}, "its_range_among_the_hybrids_in_decades": 3.1, "in_HSE06": {"coupling_eV_per_u½Å": 0.067, "coupling_taken_at": "C_O–N_O(0)", "Sommerfeld_factor_at_300_K": 7.7, "coefficient_at_300_K_cm³_per_s": 1.6e-09, "cross_section_cm²": {"150 K": 4.9e-19, "450 K": 5.1e-16}, "its_activation_energy_near_300_K_eV": 0.15}}, "hole_capture": {"reaction": "C_O–N_O(0) + h⁺ → C_O–N_O(+1)", "centre": "neutral", "energy_released_eV": {"HSE06": 4.06, "DD-r²SCAN": 4.79, "HISS": 4.81, "r²SCAN": 3.1}, "Marcus's_barrier_eV": {"HSE06": 1.68, "DD-r²SCAN": 2.48, "HISS": 2.43, "r²SCAN": 0.86}, "emitted_light_eV": {"HSE06": 2.64, "DD-r²SCAN": 3.42, "HISS": 3.42, "r²SCAN": 1.82}, "its_width_at_0_K_eV": {"HSE06": 0.55, "DD-r²SCAN": 0.57, "HISS": 0.58, "r²SCAN": 0.53}, "direct_multiphonon_cross_section_at_300_K_cm²": {"HSE06": "under 1e-24", "DD-r²SCAN": "under 1e-24", "HISS": "under 1e-24", "r²SCAN": 1.4e-22}, "in_HSE06": {"coupling_eV_per_u½Å": 0.0095, "coupling_taken_at": "C_O–N_O(0)", "Sommerfeld_factor_at_300_K": 1.0}}, "agreement_between_methods": {"the_level_lies": {"in the gap's upper half": "HSE06, DD-r²SCAN and HISS", "outside the gap": "r²SCAN"}, "the_lower_barrier_on_the_curves_is": {"the electron's": "HSE06, DD-r²SCAN, HISS and r²SCAN"}, "the_electron's_capture_is": {"not inverted": "HSE06, DD-r²SCAN, HISS and r²SCAN"}, "the_hole's_capture_is": {"inverted": "HSE06, DD-r²SCAN, HISS and r²SCAN"}, "range_of_λ_among_the_hybrids_as_percent_of_its_mean": 6}, "atoms_in_HSE06": {"orbital_that_takes_the_carrier": "By Löwdin's projections at x = 0.5 and one k-point, which can make like atoms differ, it has 36% on C1 (mostly p), 23% on N1 (mostly p) and 12% on Ga5 (mostly p), and 2% on the half of the atoms that is furthest from the defect.", "columns": "atom | place at x = 0, in Å from the defect's middle | move to x = 1, in Å | moments at x = 0 and 1, in μB | Bader charges likewise", "nearest_atoms": ["C1 | -0.61 0.15 0.17 | -0.11 0.23 0.13 | 0.00 0.31 | -0.02 -0.55", "N1 | 0.61 -0.15 -0.17 | -0.05 0.11 0.06 | 0.00 0.26 | -1.47 -1.40", "Ga2 | -1.72 0.76 -1.33 | -0.03 0.01 0.06 | 0.00 0.04 | 1.76 1.75", "Ga4 | 1.44 0.87 -1.77 | -0.06 0.01 0.10 | 0.00 0.01 | 1.99 1.98", "O3 | 1.68 2.31 -3.20 | -0.01 0.01 0.01 | 0.00 0.00 | -1.35 -1.35", "O4 | -1.76 3.88 3.24 | 0.03 -0.06 -0.09 | 0.00 0.00 | -1.35 -1.35", "Ga6 | 0.16 3.85 3.89 | -0.01 -0.03 -0.04 | 0.00 0.00 | 2.05 2.05"]}, "curves_in_HSE06": {"columns": "x | Q in u½Å | the cell's energy in eV above its own minimum, of C_O–N_O(+1) | of C_O–N_O(0). Brackets mark a point that the curve leaves out, as one charge's electrons are changing their state there or before it, and a dash one that wasn't obtained.", "points": ["-1.33 | -4.89 | 2.614 | (3.135)", "-1.00 | -3.66 | 1.413 | (1.942)", "-0.67 | -2.45 | 0.613 | (1.148)", "-0.34 | -1.24 | 0.152 | (0.688)", "0.00 | 0.00 | 0.000 | (0.518)", "0.25 | 0.92 | 0.077 | 0.405", "0.50 | 1.83 | 0.300 | 0.190", "0.75 | 2.75 | 0.654 | 0.048", "1.00 | 3.67 | 1.126 | 0.000", "1.43 | 5.23 | 2.191 | 0.156", "1.82 | 6.67 | 3.518 | 0.675", "2.11 | 7.74 | 4.895 | 1.505", "2.35 | 8.61 | 6.487 | 2.714"]}, "host_crystal": {"primitive_cell_Å": ["0.0000 3.0398 0.0000", "-1.3888 0.0000 5.6410", "6.1283 -1.5199 0.0022"], "supercell_matrix": [[-2, -2, -1], [-4, 1, 0], [1, -1, -2]], "nearest_image_Å": 12.6, "means_over_directions_in_r²SCAN": {"optical_permittivity": 3.78, "static_permittivity": 11.0, "mean_longitudinal_optical_phonon_meV": 80}, "masses_of_one_band_and_valley_in_HSE06": {"electron": {"density_of_states": 0.27, "harmonic_mean": 0.27}, "hole": {"density_of_states": 3.7, "harmonic_mean": 3.6}}}, "notes_on_the_results": {"notes_with_values_in_HSE06_unless_they_name_another_method": ["This C_O–N_O(0) lies 1.19 eV above the lowest that was found at that charge, which lies on site 3 of O's 3 kinds (3 Ga at a mean 1.87 Å in the crystal) and site 3 of O's 3 kinds (3 Ga at a mean 1.87 Å in the crystal). The level between the two charges' lowest states, which needs a change of site, is at 2.87 eV from the valence band's edge.", "In C_O–N_O(0), N has left its site.", "C_O–N_O(0) is never the lowest charge (a negative U), by at least 0.16 eV: +1 and -1 are equal at 2.71 eV from the valence band's edge, though their lowest states and its own aren't all on one kind of site.", "In r²SCAN the level lies outside the gap, so one of the two charges would give up its carrier to a band."]}, "run_times": ["HSE06 relaxation and search for lower electronic states in our DFT code, 4 runs (170 atoms): 21 to 77 s each on one H100.", "HSE06 in our DFT code: both charges' relaxations, the points of both curves, and the searches for lower electronic states (170 atoms): 191 s on one H100.", "HSE06 relaxation of the perfect supercell, and band edges in the primitive cell, in our DFT code (170 atoms): 19 s on one H200.", "HSE06 electron–phonon couplings with the band edges in our DFT code (170 atoms): 115 s on one H100.", "DD-r²SCAN in our DFT code: both charges' relaxations, the points of both curves, and the searches for lower electronic states (170 atoms): 254 s on one H100.", "DD-r²SCAN relaxation of the perfect supercell, and band edges in the primitive cell, in our DFT code (170 atoms): 17 s on one H200.", "HISS in our DFT code: both charges' relaxations, the points of both curves, and the searches for lower electronic states (170 atoms): 243 s on one H100.", "HISS relaxation of the perfect supercell, and band edges in the primitive cell, in our DFT code (170 atoms): 51 s on one H200.", "r²SCAN in our DFT code: both charges' relaxations, the points of both curves, and the searches for lower electronic states (170 atoms): 1,203 s on 32 vCPUs (AMD EPYC 9755).", "r²SCAN relaxation of the perfect supercell, and band edges in the primitive cell, in our DFT code (170 atoms): 20 s on 32 vCPUs (AMD EPYC)."]}